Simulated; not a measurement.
{"formula": "LaBiSb", "space_group": "Cmce", "property": "Mössbauer parameters", "of": {"nucleus": "121Sb"}, "method": {"name": "r²SCAN+rVV10", "program": "dft", "known_error": "In our tests its isomer shifts missed 16 measured ones by 0.5 mm/s on average, and its quadrupole couplings missed 83 measured ones of various elements, three of them Sb's, by 10% in the median."}, "notes": ["The parameters are for atoms at rest. Velocities are for the γ ray of 37.13 keV. The coupling is eQVzz, for the ground level's tabulated quadrupole moment Q of −543 mb (Stone, IAEA, INDC(NDS)-0833, 2021).", "The isomer shift is against InSb, from the density at the nucleus by a straight line that is fitted to the measured shifts of 16 sites. In our tests that line put InSb itself at +0.47 mm/s, and not at zero. How well it ranks similar crystals hasn't been tested.", "Spin–orbit coupling is left out, which can move the gradients at and beside Bi and Sb. In our tests it moved some heavy elements' by next to nothing, and Bi's in Bi₂Se₃ by over half."], "structure": {"cell": {"a": 6.438, "b": 6.342, "c": 18.781}, "sites": [["La", "8f", 0, 0.135, 0.1054], ["Bi", "8e", 0.25, 0.3655, 0.25], ["Sb", "8f", 0, 0.1273, 0.4373]], "relaxed_in": "r²SCAN+rVV10", "starting_structure": "a calculated one, made by putting other elements into a structure from the Materials Project or the Crystallography Open Database and relaxing it with the learned potential PET-OMat"}, "values": {"sites": {"Sb": {"isomer_shift_mm_per_s": 0.17, "quadrupole_coupling_mm_per_s": -16.81, "Vzz_1e21_V_per_m2": 38.3, "asymmetry": 0.02, "Vzz_axis": "towards a neighbouring Sb"}}}, "ground_state": {"method": "r²SCAN+rVV10", "program": "dft", "energy_above_hull_meV_per_atom": 27, "magnetic_order": "none"}, "notes_on_the_results": {"notes": ["By Löwdin's projections, Sb's valence shell holds 1.60 s and 3.63 p electrons, of which the p orbital along the axis of Vzz holds 0.95 electrons, and the two across it 1.34 each on average. These counts move charge from anions to cations, so they compare only between sites with like neighbours, and to about 0.03 electron. In our tests such counts followed large changes of a gradient, but not always those of about 10%. In a few test crystals an s electron was worth about −19 mm/s of shift, and a p electron +1."]}, "run_times": {"this_property": ["r²SCAN+rVV10 single point with electric field gradients, 2 runs (12 atoms): 15 s (256 k-points) and 21 s (484 k-points) on 16 vCPUs (AMD EPYC).", "r²SCAN+rVV10 single point (12 atoms, 256 k-points): 21 s on 16 vCPUs (AMD EPYC).", "Together these used 15 vCPU-minutes."]}}